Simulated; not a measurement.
{"formula": "V6Ge2P", "space_group": "P-62m", "property": "optical response and colour of a metal", "method": {"name": "r²SCAN", "program": "dft", "known_error": "In our tests on 21 metals, its reflectance near 633 nm missed the measured one by 4 percentage points in the median, but by 19 to 28 in copper, TiN and AuAl₂, and in an earlier test by 38 in VN."}, "notes": ["The spectrum is that of independent particles, without local fields or spin–orbit coupling. The free electrons' damping isn't calculated, but taken as 0.1 eV. The transitions between bands are smeared by 0.1 eV, and their lifetimes, which would smooth peaks and dips, are left out.", "A reflectance is a flat surface's at normal incidence, and the colour is that of its mirror reflection in daylight. They and ε are means over polarisations. The film is free-standing and has that mean ε, and the sunlight is AM1.5G. The sphere is far smaller than the wavelength, and a value for a range is a mean over photon energy.", "These are the figures of the magnetic order that is given, and can change much with that order. The plasma energy and colour can be far off if the moments are false.", "The lowest plasmon is taken as the first energy at which ε₁ rises through zero with an ε₂ under 2, or under 5 if that zero is sharp. The strongest peak of energy loss can lie far higher. Over 8 eV ε₁ often grazes zero, so the plasmon can be many eV wide, and another zero could have counted. Its energy hasn't been tested against measurement.", "The remaining notes are on the crystal's structure and ground state.", "r²SCAN can give a metal moments that are too large, or that the real one lacks, and can choose the wrong order."], "structure": {"cell": {"a": 6.698, "c": 3.166}, "sites": [["V", "3f", 0.2545, 0, 0], ["V", "3g", 0.6201, 0, 0.5], ["Ge", "2c", "1/3", "2/3", 0], ["P", "1b", 0, 0, 0.5]], "relaxed_in": "r²SCAN", "starting_structure": "a guess, made by putting other elements into another crystal's structure, and relaxing or resizing it with learned potentials"}, "values": {"unscreened_plasma_energy_of_free_electrons_eV": 1.82, "least_unscreened_plasma_energy_over_polarisations_eV": 1.51, "polarisation_of_plasmon_and_onset": "along c", "lowest_plasmon_eV": 20.55, "interband_onset_eV": null, "reflectance_percent": {"450 nm": 52, "550 nm": 57, "633 nm": 59, "650 nm": 59}, "permittivity_at_633_nm": {"ε1": 2.6, "ε2": 31}, "interband_ε2": {"0.5 eV": 41, "0.75 eV": 38, "1 eV": 29, "1.25 eV": 33, "1.5 eV": 36, "2 eV": 30, "3 eV": 17, "5 eV": 8.2}, "colour_CIELAB": {"L*": 80, "a*": 1, "b*": 4, "C*": 4}, "sunlight_absorbed_by_an_opaque_piece_percent": 43, "daylight_through_a_10_nm_film_percent": 17, "width_of_hyperbolic_range_eV": 0.0, "absorption_of_a_small_sphere_in_water_um2_per_um3": {"400 to 700 nm": 12, "700 to 1350 nm": 3.1}, "mean_interband_ε2_from_800_to_2500_nm": 34}, "ground_state": {"method": "r²SCAN", "program": "dft", "energy_above_hull_meV_per_atom": 18, "magnetic_order": "ferrimagnetic"}, "notes_on_the_results": {"notes": ["The free electrons' plasma energy is 1.82 eV (1.5 across c and 2.3 along c). The plasmon is given for light polarised along c, where the crystal conducts best. That polarisation's ε₁ first rises through zero at 0.50 eV, but with an ε₂ of 47 that is too damped to count as a plasmon. The lowest zero that is sharp, or has little loss, is the plasmon at 20.55 eV.", "Up to 8 eV, the mean ε₂ of the transitions between bands has a local peak of 12 at 5.6 eV. For light polarised along c, the ε₂ of the transitions between bands is already over 1 at 0.3 eV, the lowest energy that is looked at, so no onset is given. A clear window, in which it stays under 1 just above the plasmon, is looked for only where the plasmon lies under 5 eV.", "The absorption of a small sphere of it in water has no strong, clear peak between 0.5 and 5 eV, but rises to 50 μm² per μm³ by 5 eV. The sphere's plasmon needs ε₁ near −3.5 and a small ε₂.", "From 4.51 eV to 5.23 eV, ε₁ is negative for one polarisation and positive for another, and that is the widest of several such stretches. But to count as hyperbolic it has to be larger in size than ε₂ in both, and no such range is 0.05 eV wide. Within that stretch it comes nearest at 4.95 eV, where ε is 1.6 + 8.2i across c and −1.7 + 8.8i along c."]}, "run_times": {"this_property": ["r²SCAN single point with independent-particle optics (9 atoms, 1,024 k-points, 126 bands, k·p interpolation between the k-points, spin-polarised): 3.4 min on 4 vCPUs (AMD EPYC)."]}}